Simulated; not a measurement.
{"formula": "C34H32N2O4", "space_group": "P-1", "property": "effective masses", "method": {"name": "r²SCAN+rVV10 without spin–orbit coupling or phonons, as the bare bands' conductivity masses, averaged over each edge's carriers at 300 K", "program": "The DFT code and BoltzTraP2 26.3.1"}, "notes": ["A carrier's mass is the harmonic mean over directions.", "The distance to the next band is the least at one k-point, among the states within 0.1 eV of the edge.", "A density-of-states mass gives the effective density of states at 300 K, and can lie under the conductivity mass where a band isn't parabolic.", "Values are capped at 50 mₑ. A heavier mass is only rough, and the interpolation's noise can make it far too light.", "Coordinates of k are in the reciprocal axes of the conventional cell."], "caution": "The crystal's structure or ground state is in some doubt; see the notes after the results.", "structure": {"cell": {"a": 7.09, "b": 8.676, "c": 11.644, "alpha": 71.6, "beta": 79.74, "gamma": 69.32}, "sites": [["C", "2i", 0.0184, 0.4296, 0.1617], ["C", "2i", 0.0248, 0.695, 0.6186], ["C", "2i", 0.0663, 0.5468, 0.7222], ["C", "2i", 0.0998, 0.144, 0.3639], ["C", "2i", 0.1098, 0.6786, 0.504], ["C", "2i", 0.1341, 0.2713, 0.1485], ["C", "2i", 0.1764, 0.1261, 0.2508], ["C", "2i", 0.192, 0.3875, 0.706], ["C", "2i", 0.2399, 0.5227, 0.4877], ["C", "2i", 0.2377, 0.232, 0.8139], ["C", "2i", 0.2822, 0.3733, 0.5904], ["C", "2i", 0.3353, 0.5089, 0.3716], ["C", "2i", 0.3541, 0.7431, 0.9573], ["C", "2i", 0.4143, 0.2161, 0.5697], ["C", "2i", 0.4652, 0.3563, 0.3564], ["C", "2i", 0.4588, 0.5659, 0.0361], ["C", "2i", 0.503, 0.2086, 0.4564], ["H", "2i", 0.009, 0.4597, 0.9168], ["H", "2i", 0.0765, 0.7901, 0.4258], ["H", "2i", 0.1335, 0.0345, 0.443], ["H", "2i", 0.1957, 0.2556, 0.059], ["H", "2i", 0.1557, 0.8355, 0.0919], ["H", "2i", 0.2097, 0.9909, 0.9748], ["H", "2i", 0.2729, 0.0024, 0.2395], ["H", "2i", 0.228, 0.743, 0.9152], ["H", "2i", 0.305, 0.624, 0.296], ["H", "2i", 0.3506, 0.5272, 0.1096], ["H", "2i", 0.3848, 0.8645, 0.0775], ["H", "2i", 0.3952, 0.9121, 0.5574], ["H", "2i", 0.4184, 0.4287, 0.9214], ["H", "2i", 0.4472, 0.102, 0.6456], ["H", "2i", 0.4582, 0.791, 0.8857], ["H", "2i", 0.4583, 0.6529, 0.7315], ["O", "2i", 0.0931, 0.1776, 0.8699], ["O", "2i", 0.4163, 0.1629, 0.8437], ["N", "2i", 0.2709, 0.867, 0.0316]], "relaxed_in": "r²SCAN+rVV10", "starting_structure": "a measured one from the Crystallography Open Database"}, "values": {"electron_mass_mₑ": 12, "electron_masses_by_direction_mₑ": {"along a": 5.7, "at 11° from c": 14, "at 4° from the normal to the ac plane": "over 50"}, "electron_density_of_states_mass_mₑ": 8.5, "effective_density_of_conduction_states_at_300_K_per_cm3": 6.2e+20, "conduction_bottom_at": "zone-boundary point k = (0.5, 0, 0)", "distance_to_the_next_conduction_band_eV": 0.15, "hole_mass_mₑ": 12, "hole_masses_by_direction_mₑ": {"at 14° from [1−10]": 6.8, "at 9° from [110]": 14, "at 10° from the normal to the ab plane": 35}, "hole_density_of_states_mass_mₑ": 6.8, "effective_density_of_valence_states_at_300_K_per_cm3": 4.4e+20, "valence_top_at": "zone-boundary point k = (0.5, 0, 0)", "distance_to_the_next_valence_band_eV": 0.21}, "ground_state": {"method": "r²SCAN+rVV10", "program": "dft", "energy_above_hull_meV_per_atom": 135, "magnetic_order": "none"}, "notes_on_the_results": {"notes": ["Electrons, whose edge lies at the zone-boundary point k = (0.5, 0, 0): 5.65 mₑ along a, 14.3 at 11° from c and 150 at 4° from the normal to the ac plane, with a harmonic mean of 11.8. Their density-of-states mass, with all bands and valleys, is 8.47 mₑ. At the edge's own wavevector, the next band lies 0.47 eV higher. Among the states within 0.1 eV of the edge, that vertical distance falls to about 0.15 eV.", "The remaining notes are on the crystal's structure and ground state.", "In our tests on crystals of molecules, so narrow a gap in r²SCAN+rVV10 was typically 25 to 40% narrower than HSE06's, which may itself be too narrow."], "on_the_method": {"known_error": "We have no test on crystals of molecules or on bands as narrow as its electrons' and holes', whose masses depend strongly on the functional, and whose real carriers often hop as small polarons."}}, "run_times": {"this_property": ["r²SCAN+rVV10 single point with band energies, 5 runs (72 atoms, 18 k-points): from 10 s (bands at 7 k-points) to 76 s (bands at 320 k-points) on 16 vCPUs, summing to 3.5 min.", "BoltzTraP2, band interpolation and Boltzmann transport (72 atoms, 4 bands, 256 irreducible k-points): 4 s on 4 vCPUs (AMD EPYC).", "Together these used 56 vCPU-minutes."]}}